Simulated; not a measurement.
{"formula": "ZrNb2Pd9", "space_group": "I4/mmm", "property": "relaxed structure and formation energy", "method": {"name": "r²SCAN", "program": "dft", "known_error": "On alloys and other crystals with few anions or none in our tests, it missed measured formation enthalpies by 0.05 eV per atom and volumes by 1.5% on average. Its competing phases and elements may have used any of our builds. Put on one zero, their energies agreed within 0.13 meV per atom in nine of ten, but about one magnetic run in fifty ended in another state."}, "notes": ["A learned potential took the relaxation's first steps, and DFT finished it. No distortion of lower symmetry was looked for, except any that an order of spins or orbitals brings, so the crystal may be unstable against one.", "The hull is built from a list of measured and predicted phases of these elements, in the same method. Most of those were relaxed by a learned potential and then loosely by DFT, which in a few left the potential's cell as it was.", "In our tests the cohesive energies of 22 transition metals missed by 0.4 eV per atom on average, and a compound carries its elements' errors in proportion.", "The states at the Fermi level are averaged over about 0.1 eV.", "A label such as Pd1 counts that element's sites, in the structure's order.", "The formation energy is relative to ω-Zr (lower in r²SCAN than its usual form), bcc Nb and fcc Pd (ferromagnetic in r²SCAN, unlike the real metal; the moments lower that metal by about 10 meV per Pd atom).", "Our list of phases has no other structure of this formula, so none was compared.", "The relaxed crystal is itself among the listed phases, one from the Materials Project."], "values": {"formation_energy_eV_per_atom": -0.56, "energy_above_hull_meV_per_atom": 17, "cohesive_energy_eV_per_atom": 5.18, "band_gap_eV": 0.0, "states_at_fermi_level_per_eV_per_atom": 0.36, "unenhanced_sommerfeld_coefficient_mJ_per_K2_per_mol_of_atoms": 0.85, "density_g_per_cm3": 10.99, "volume_Å3_per_atom": 15.54, "magnetic_order": "none", "dimensions_of_bonding": 3, "is_polar": false, "nearest_neighbours_Å": {"Nb–Pd": 2.77, "Pd–Pd": 2.78, "Zr–Pd": 2.78}, "neighbours": {"Zr": "12 Pd (4 at 2.78 and 8 at 2.87 Å) [cuboctahedron]", "Nb": "12 Pd (4 at 2.77, 4 at 2.78 and 4 at 2.81 Å) [cuboctahedron]", "Pd1": "4 Zr at 2.78 Å and 8 Pd at 2.87 Å [cuboctahedron]", "Pd2": "8 Pd (4 at 2.78 and 4 at 2.79 Å) and 4 Nb at 2.81 Å [cuboctahedron]", "Pd3": "4 Nb at 2.78 Å and 8 Pd at 2.79 Å [cuboctahedron]", "Pd4": "2 Nb at 2.77 Å, 8 Pd (4 at 2.78, 2 at 2.79 and 2 at 2.87 Å) and 2 Zr at 2.87 Å [cuboctahedron]"}, "shortest_distances_of_other_pairs_Å": {"Zr–Zr": 3.93, "Nb–Nb": 3.93}, "lowest_mixture_of_other_formulas": [{"formula": "NbPd3", "space_group": "Pmmn", "share_of_atoms": 0.667, "formation_energy_eV_per_atom": -0.442, "structure_is_from": "the Materials Project"}, {"formula": "ZrPd3", "space_group": "P6_3/mmc", "share_of_atoms": 0.333, "formation_energy_eV_per_atom": -0.847, "structure_is_from": "the Materials Project"}], "energy_above_that_mixture_meV_per_atom": 17}, "structure": {"cell": {"a": 3.928, "c": 24.176}, "sites": [["Zr", "2a", 0, 0, 0], ["Nb", "4e", 0, 0, 0.3331], ["Pd", "2b", 0, 0, 0.5], ["Pd", "4d", 0, 0.5, 0.25], ["Pd", "4e", 0, 0, 0.1683], ["Pd", "8g", 0, 0.5, 0.0864]], "relaxed_in": "r²SCAN", "before_relaxation": {"source": "a calculated one from the Materials Project", "space_group": "I4/mmm", "cell": {"a": 3.971, "c": 24.39}, "sites": [["Zr", "2a", 0, 0, 0], ["Nb", "4e", 0, 0, 0.3331], ["Pd", "2b", 0, 0, 0.5], ["Pd", "4d", 0, 0.5, 0.25], ["Pd", "4e", 0, 0, 0.1682], ["Pd", "8g", 0, 0.5, 0.0861]]}}, "notes_on_the_results": {"notes": ["No lower state came from starting with parallel or opposed spins."]}, "run_times": {"relaxation_and_ground_state": ["The learned potential PET-MAD, first guess at the structure, which DFT may not use (12 atoms): 10 s on 4 vCPUs (Intel Xeon).", "r²SCAN single point, 12 runs: from 6 s (12 atoms, 200 k-points, light settings) to 3.0 min (24 atoms, 100 k-points, spin-polarised, light settings) on 4 vCPUs, summing to 9.1 min.", "r²SCAN relaxation (12 atoms, 200 k-points, 5 steps): 23 s on 4 vCPUs (Intel Xeon 6975P-C).", "r²SCAN single point with band energies (12 atoms, 256 k-points, bands at 119 k-points): 20 s on 4 vCPUs (AMD EPYC 9R45).", "Together these used 40 vCPU-minutes."]}}